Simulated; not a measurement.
{"formula": "Fe5Zn2Ga", "space_group": "I4/mmm", "property": "optical response and colour of a metal", "method": {"name": "r²SCAN", "program": "dft", "known_error": "In our tests on 21 metals, its reflectance near 633 nm missed the measured one by 4 percentage points in the median, but by 19 to 28 in copper, TiN and AuAl₂, and in an earlier test by 38 in VN."}, "notes": ["The spectrum is that of independent particles, without local fields or spin–orbit coupling. The free electrons' damping isn't calculated, but taken as 0.1 eV. The transitions between bands are smeared by 0.1 eV, and their lifetimes, which would smooth peaks and dips, are left out.", "A reflectance is a flat surface's at normal incidence, and the colour is that of its mirror reflection in daylight. They and ε are means over polarisations. The film is free-standing and has that mean ε, and the sunlight is AM1.5G. The sphere is far smaller than the wavelength, and a value for a range is a mean over photon energy.", "These are the figures of the magnetic order that is given, and can change much with that order. The plasma energy and colour can be far off if the moments are false.", "The lowest plasmon is taken as the first energy at which ε₁ rises through zero with an ε₂ under 2, or under 5 if that zero is sharp. The strongest peak of energy loss can lie far higher. Over 8 eV ε₁ often grazes zero, so the plasmon can be many eV wide, and another zero could have counted. Its energy hasn't been tested against measurement.", "The remaining notes are on the crystal's structure and ground state.", "r²SCAN puts the magnetic metals Cr, Fe and Co too low in energy beside many of their compounds, so one that has been made can seem unstable, most of all where that element is among its competing phases.", "r²SCAN can give a metal moments that are too large, or that the real one lacks, and can choose the wrong order."], "structure": {"cell": {"a": 3.582, "c": 15.426}, "sites": [["Fe", "2a", 0, 0, 0], ["Fe", "8g", 0, 0.5, 0.1242], ["Zn", "4e", 0, 0, 0.2476], ["Ga", "2b", 0, 0, 0.5]], "relaxed_in": "r²SCAN", "starting_structure": "a calculated one from the Alexandria database"}, "values": {"unscreened_plasma_energy_of_free_electrons_eV": 4.89, "polarisation_of_plasmon_and_onset": "none, as they are those of the mean ε", "lowest_plasmon_eV": 16.76, "interband_onset_eV": null, "reflectance_percent": {"450 nm": 55, "550 nm": 59, "633 nm": 62, "650 nm": 62}, "permittivity_at_633_nm": {"ε1": -6.2, "ε2": 19}, "interband_ε2": {"0.5 eV": 81, "0.75 eV": 76, "1 eV": 50, "1.25 eV": 29, "1.5 eV": 20, "2 eV": 19, "3 eV": 11, "5 eV": 7.4}, "plasmonic_quality_−ε1/ε2_at_633_nm": 0.33, "colour_CIELAB": {"L*": 81, "a*": 1, "b*": 4, "C*": 4}, "sunlight_absorbed_by_an_opaque_piece_percent": 35, "daylight_through_a_10_nm_film_percent": 24, "width_of_hyperbolic_range_eV": 0.0, "absorption_of_a_small_sphere_in_water_um2_per_um3": {"400 to 700 nm": 18, "700 to 1350 nm": 4.5}, "mean_interband_ε2_from_800_to_2500_nm": 51}, "ground_state": {"method": "r²SCAN", "program": "dft", "energy_above_hull_meV_per_atom": 21, "magnetic_order": "ferromagnetic"}, "notes_on_the_results": {"notes": ["The mean ε₁ first rises through zero at 4.43 eV, but with an ε₂ of 7.0 that is too damped to count as a plasmon. The lowest zero that is sharp, or has little loss, is the plasmon at 16.76 eV.", "Up to 8 eV, the mean ε₂ of the transitions between bands has a local peak of 86 at 0.6 eV. It is already over 1 at 0.3 eV, the lowest energy that is looked at, so no onset is given. A clear window, in which it stays under 1 just above the plasmon, is looked for only where the plasmon lies under 5 eV.", "At 633 nm, depending on the polarisation, it reflects 58% across c and 68% along c, a contrast of 9 points by the unrounded values.", "The absorption of a small sphere of it in water has no strong, clear peak between 0.5 and 5 eV, but rises to 57 μm² per μm³ by 5 eV. The sphere's plasmon needs ε₁ near −3.5 and a small ε₂.", "From 5.78 eV to 6.22 eV, ε₁ is negative for one polarisation and positive for another, and that is the widest of several such stretches. But to count as hyperbolic it has to be larger in size than ε₂ in both, and no such range is 0.05 eV wide. Within that stretch it comes nearest at 6.00 eV, where ε is −0.98 + 7.6i across c and 1.3 + 6.4i along c."]}, "run_times": {"this_property": ["r²SCAN single point with independent-particle optics (8 atoms, 1,125 k-points, 125 bands, k·p interpolation between the k-points, spin-polarised): 4.8 min on 4 vCPUs (AMD EPYC)."]}}